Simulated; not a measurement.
{"what": "The least recoil energy that knocks SiBr off a surface, as in sputtering and in the ion step of plasma atomic layer etching", "surface": "bare Si(100), with buckled dimers (p(2×2)), then modified (added Br: 4 in the cell, or 3.4 per nm²)", "kick": "It's given to the group SiBr, led by its Si, along the outward normal. All its atoms get the same velocity, whereas a real collision usually hits one. Of a recoil of the Si alone, only 26% would be the motion of the group as a whole, so its threshold could be quite different.", "series": "Other records change the material, its ending, the modifier, its coverage, the kicked atoms or the angle.", "method": "Born–Oppenheimer molecular dynamics in plane-wave PAW DFT, with r²SCAN in VASP, a cutoff of 400 eV and no dipole correction. It has a shifted 2×2 mesh, Gaussian smearing of 0.08 eV, whose free energy it follows, and the PAW files Br, H and Si.", "search": "The kicked atoms are given one common velocity, and the rest start still, at 0 K. Velocity Verlet moves them on VASP's forces, with no thermostat and a time step that keeps each move under about 0.1 Å. As bonds stretch, the electrons are solved again from spin-polarised starts, and a lower state is taken. A trial near the threshold then goes back to about where that state became the lower. The energy that it still gains is added to the outward motion of the kicked atoms and their ligands. A trial ends once the leading atom has turned back, or has come clear, with whatever it carries, by 2.5 Å more than the covalent radii's sum and at least 4 Å, or by 0.8 Å less once it's over the whole slab and pulled by under 0.2 eV/Å. One that does neither in 1.6 ps or 700 steps, or that nears the slab's next image, counts as not leaving. One that is clear counts as leaving if it has energy to spare. That is its kinetic energy along the normal, less the binding that remains and the numerical drift of the total energy, of which a hot molecule, or one with atoms that weren't kicked, is charged only its rise's share. The binding comes from the slab and the fragment calculated apart, each neutral and as it stands. Kicks are tried until one that takes it off and one that doesn't lie within 6%. That assumes that a stronger kick never does less, which can fail where the atom runs into others or can take them with it. Where that seemed likely, a weaker kick was tried too.", "limits": "This is one site and one direction, and counts only the first flight. What leaves is taken to be neutral, and the electrons stay in their lowest state that was found. Their total spin is free to change, which a real flight may be too quick for, and would then cost more. There are no vibrations, which would spread the threshold, and no spin–orbit coupling, which would lower it for a heavy open-shell atom. It isn't the ion energy at which sputtering begins, since an ion passes on only part of its energy, and that has to be turned outwards.", "check_against_measurements": "Three thresholds in r²SCAN were checked against electron-beam damage. A threshold's largest part is the energy to free an atom, which was checked by 24 elements' cohesive energies, without zero-point or spin–orbit terms. In r²SCAN those are a mean of 0.36 eV (6%) off, and the differences between elements 0.51 eV (25%), of which 94% have the right sign. The three thresholds meet the marks that were set beforehand, but those differences miss theirs, of 20%, so a comparison between elemental solids is rough. Si's own cohesive energy is 4.67 eV, 0.2% over its sublimation enthalpy at 298 K (CODATA, 1989). Its bonds to other elements weren't checked.", "slab": "Br₄H₁₆Si₅₆, over 118 Å². The slab was cut from the bulk crystal, with 7 atomic layers and an H-capped back. The lowest 2 layers and their H are held. Of the surface before its modification: The p(2×2) buckling stands in for the real face's closely related c(4×2). The modified layer is the lowest, in r²SCAN+rVV10 in our DFT code, of those that learned potentials proposed after 5,121 trial structures. A plasma leaves a layer that is less ordered, and often thicker. Its lattice is r²SCAN+rVV10's, from our DFT code. Its free atoms were relaxed in r²SCAN in VASP, to a largest force of 0.03 eV/Å.", "threshold_in_r²SCAN": {"eV": 16.8, "between_eV": [16.36, 17.28], "found": "as the middle of those two kicks, to within 2.7%", "the_Si_leaves_just_above_it_as": "SiBr", "ratio_to_the_frozen_removal_energy": 2.74}, "doubts": ["Some of these results are doubtful; see the notes after them."], "the_kicked_atoms": {"about": "In r²SCAN, before the kick. Bonds are judged by distance, up to 1.25 times the covalent radii's sum, but none is counted between a compound's cations, and only one for an H on a non-metal. Bader's charges scatter by about 0.1 e between like atoms, and divide a bond between the host's own atoms unreliably.", "kicked_mass_Da": 108.0, "depth_of_the_Si_under_the_highest_atom_Å": 2.08, "bonds_to_the_rest_Å": {"Si–Si": [2.35, 2.36, 2.42]}, "bonds_within_the_group_Å": {"Si–Br": [2.23]}, "Bader_charges_e": {"the_kicked_Si": 0.64, "the_whole_group": -0.02, "mean_of_the_atoms_that_hold_it": {"Si": 0.18}}, "the_slab's_gap_on_these_k_points_eV": 0.78}, "frozen_removal_energy": {"about": "The energy to take the kicked atoms far away with every atom frozen, theirs and the slab's, as single points on the r²SCAN structure. The slab and the free atoms are each neutral, and each the lowest that a few starting spins led to. The other methods start from r²SCAN's electronic states, and only rVV10 has long-range dispersion. Nothing relaxes, so it's more than a desorption energy.", "eV": {"r²SCAN": 6.13, "r²SCAN+rVV10": 6.38, "PBEsol": 6.0, "RPBE": 5.23, "HSE06": 6.2}, "the_methods": "agree that it costs energy", "spread_eV": 1.15, "spread_%_of_r²SCAN's": 18.7, "moments_in_r²SCAN_μB": {"free SiBr": 1, "the slab that is left": 1.0}}, "trials_in_r²SCAN": [{"kick_eV": 8.883, "outcome": "the Si turned back", "kicked_atoms_that_tore_off_the_Si": ["Br"], "others_that_flew_clear_and_were_taken_out": ["Br, with 3.02 eV along the normal"], "after_fs": 96, "steps_calculated": 36, "highest_rise_of_the_group's_centre_Å": 2.32, "gained_by_changes_of_spin_state_eV": 0.03, "drift_of_the_total_energy_%_of_the_kick": 0.4}, {"kick_eV": 11.1, "outcome": "the Si turned back", "kicked_atoms_that_tore_off_the_Si": ["Br"], "others_that_flew_clear_and_were_taken_out": ["Br, with 4.59 eV along the normal"], "after_fs": 85, "steps_calculated": 45, "highest_rise_of_the_group's_centre_Å": 2.61, "gained_by_changes_of_spin_state_eV": 0.03, "drift_of_the_total_energy_%_of_the_kick": 0.4}, {"kick_eV": 13.88, "outcome": "the Si turned back", "kicked_atoms_that_tore_off_the_Si": ["Br"], "others_that_flew_clear_and_were_taken_out": ["Br, with 5.99 eV along the normal"], "after_fs": 88, "steps_calculated": 43, "highest_rise_of_the_group's_centre_Å": 3.16, "gained_by_changes_of_spin_state_eV": 0.03, "drift_of_the_total_energy_%_of_the_kick": 0.5}, {"kick_eV": 15.49, "outcome": "the Si turned back", "kicked_atoms_that_tore_off_the_Si": ["Br"], "others_that_flew_clear_and_were_taken_out": ["Br, with 6.09 eV along the normal"], "after_fs": 105, "steps_calculated": 53, "highest_rise_of_the_group's_centre_Å": 3.62, "gained_by_changes_of_spin_state_eV": 0.01, "drift_of_the_total_energy_%_of_the_kick": 0.4}, {"kick_eV": 16.36, "outcome": "the Si turned back", "kicked_atoms_that_tore_off_the_Si": ["Br"], "others_that_flew_clear_and_were_taken_out": ["Br, with 5.8 eV along the normal"], "after_fs": 156, "steps_calculated": 70, "highest_rise_of_the_group's_centre_Å": 4.07, "gained_by_changes_of_spin_state_eV": 0.04, "drift_of_the_total_energy_%_of_the_kick": 0.3}, {"kick_eV": 17.28, "outcome": "SiBr leaves", "after_fs": 108, "steps_calculated": 66, "highest_rise_of_the_group's_centre_Å": 4.7, "kinetic_energy_along_the_normal_eV": 8.04, "binding_that_remains_eV": 0.16, "spare_eV": 7.79, "gained_by_changes_of_spin_state_eV": 0.04, "drift_of_the_total_energy_%_of_the_kick": 0.6}, {"kick_eV": 21.51, "outcome": "SiBr leaves", "after_fs": 83, "steps_calculated": 59, "highest_rise_of_the_group's_centre_Å": 4.44, "kinetic_energy_along_the_normal_eV": 13.53, "binding_that_remains_eV": 0.15, "spare_eV": 13.3, "gained_by_changes_of_spin_state_eV": 0.03, "drift_of_the_total_energy_%_of_the_kick": 0.4}], "the_slowest_flight_that_left": {"about": "In r²SCAN, after the kick of 17.28 eV. The rise, the kinetic energy and the pull are along the normal, for the centre of mass of the kicked atoms with any ligands that hung on them, less any that have broken away. Their moment is that within the PAW spheres, which hold only part of it.", "columns": ["fs", "rise_Å", "kinetic_energy_eV", "the_cell's_potential_energy_eV", "pull_back_eV_per_Å", "moment_μB"], "rows": [[9.41, 0.52, 16.33, 0.92, 3.34, 0.0], [19.28, 1.03, 14.23, 2.69, 4.5, 0.0], [29.45, 1.53, 12.11, 4.35, 3.64, 0.0], [40.01, 2.01, 10.95, 5.34, 2.1, 0.27], [52.92, 2.56, 9.91, 6.39, 1.76, 0.17], [64.63, 3.04, 9.1, 7.33, 1.51, 0.2], [77.08, 3.54, 8.51, 8.17, 0.91, 0.24], [90.42, 4.05, 8.19, 8.66, 0.38, 0.27], [103.6, 4.55, 8.06, 8.65, 0.15, 0.29]], "hardest_pull_eV_per_Å": 4.52, "at_a_rise_of_Å": 1.12, "as_SiBr_comes_clear": {"angle_from_the_normal_deg": 4, "kinetic_energy_of_its_sideways_motion_eV": 0.05, "kinetic_energy_of_its_rotation_and_vibration_eV": 0.27, "kinetic_energy_of_the_slab_eV": 0.47, "largest_move_of_an_atom_of_the_slab_Å": 0.56}}, "tests_of_the_method": {"The frozen removal energy in r²SCAN on a Γ-centred 3×3 mesh": {"eV": 6.12, "difference_eV": -0.02, "difference_%": -0.3}}, "structure": {"about": "In Å, with atoms counted from 0.", "cell": [[10.872, 0.0, 0.0], [0.0, 10.872, 0.0], [0.0, 0.0, 25.0]], "symbols": ["Si", "Si", "Si", "Si", "Si", "Si", "Si", "Si", "Si", "Si", "Si", "Si", "Si", "Si", "Si", "Si", "H", "H", "H", "H", "H", "H", "H", "H", "H", "H", "H", "H", "H", "H", "H", "H", "Si", "Si", "Si", "Si", "Si", "Si", "Si", "Si", "Si", "Si", "Si", "Si", "Si", "Si", "Si", "Si", "Si", "Si", "Si", "Si", "Si", "Si", "Si", "Si", "Si", "Si", "Si", "Si", "Si", "Si", "Si", "Si", "Si", "Si", "Si", "Si", "Si", "Si", "Si", "Si", "Br", "Br", "Br", "Br"], "positions": [[5.436, 5.436, 2.928], [8.154, 8.154, 2.928], [5.436, 0.0, 2.928], [8.154, 2.718, 2.928], [0.0, 5.436, 2.928], [2.718, 8.154, 2.928], [0.0, 0.0, 2.928], [2.718, 2.718, 2.928], [9.513, 6.795, 4.287], [1.359, 9.513, 4.287], [9.513, 1.359, 4.287], [1.359, 4.077, 4.287], [4.077, 6.795, 4.287], [6.795, 9.513, 4.287], [4.077, 1.359, 4.287], [6.795, 4.077, 4.287], [4.622, 4.638, 2.007], [6.25, 6.233, 2.007], [7.356, 7.339, 2.007], [8.951, 8.968, 2.007], [4.644, 10.056, 2.0], [6.227, 0.815, 2.0], [7.338, 1.927, 2.0], [8.969, 3.509, 2.0], [0.791, 6.251, 2.0], [10.08, 4.62, 2.0], [3.533, 8.945, 2.0], [1.903, 7.362, 2.0], [0.814, 0.798, 2.007], [10.057, 10.074, 2.007], [1.92, 1.904, 2.007], [3.515, 3.532, 2.007], [8.171, 5.414, 5.644], [0.037, 8.115, 5.644], [8.145, 0.011, 5.646], [10.835, 2.756, 5.644], [2.701, 5.458, 5.644], [5.397, 8.183, 5.642], [2.726, 10.86, 5.646], [5.474, 2.689, 5.643], [1.365, 6.78, 7.099], [4.054, 9.516, 7.085], [1.343, 1.377, 6.918], [4.096, 4.08, 6.906], [6.776, 6.792, 6.906], [9.529, 9.495, 6.917], [6.817, 1.355, 7.084], [9.507, 4.092, 7.1], [0.001, 5.435, 8.516], [2.703, 8.163, 8.505], [0.001, 0.0, 8.258], [2.706, 2.752, 8.216], [5.436, 5.436, 8.249], [8.166, 8.119, 8.216], [5.436, 10.871, 8.458], [8.169, 2.708, 8.505], [4.143, 6.73, 9.739], [6.851, 9.426, 9.695], [4.02, 1.445, 9.695], [6.729, 4.141, 9.738], [9.476, 6.922, 9.748], [1.203, 9.5, 9.795], [9.67, 1.372, 9.795], [1.396, 3.949, 9.748], [3.183, 4.934, 10.927], [5.966, 7.635, 10.936], [1.964, 0.704, 10.513], [4.907, 3.235, 10.936], [7.69, 5.936, 10.926], [10.423, 8.549, 11.211], [8.909, 10.165, 10.509], [0.449, 2.321, 11.212], [8.282, 5.406, 13.012], [2.59, 5.467, 13.012], [5.423, 2.562, 13.002], [5.461, 8.301, 13.008]], "held_atoms": [0, 1, 2, 3, 4, 5, 6, 7, 8, 9, 10, 11, 12, 13, 14, 15, 16, 17, 18, 19, 20, 21, 22, 23, 24, 25, 26, 27, 28, 29, 30, 31], "kicked_atoms": [65, 75], "direction_of_the_kick": [0, 0, 1], "moves_of_over_0.2_Å_by_the_end_of_the_trial_at_17.28_eV": {"Si 52": [-0.02, 0.17, 0.17], "Si 53": [-0.18, 0.07, 0.27], "Si 54": [0.04, -0.11, 0.19], "Si 56": [0.24, 0.28, 0.26], "Si 57": [-0.31, -0.26, 0.39], "Si 59": [-0.05, 0.14, 0.14], "Si 60": [-0.16, -0.04, 0.17], "Si 65": [-0.19, 0.16, 3.88], "Si 68": [-0.06, 0.0, 0.36], "Si 69": [-0.07, 0.12, -0.19], "Si 70": [-0.24, 0.0, 0.01], "Br 72": [0.2, -0.18, 0.23], "Br 75": [0.19, -0.22, 4.99]}}, "notes_on_the_results": {"doubts": ["A kick of 8.883 eV already tears Br off the Si, which stays. So the kick that the Si needs doesn't show how strongly it's held."]}, "run_times": ["r²SCAN relaxation in VASP (76 atoms): 192 s on 32 vCPUs (Intel Xeon).", "single point in VASP (r²SCAN), 6 runs (74 to 76 atoms): 53 to 830 s each on 32 vCPUs (AMD EPYC).", "single points of a free atom or molecule in VASP, in several spin states (r²SCAN), 3 runs (2 atoms): 44 to 91 s each on 16 vCPUs (AMD EPYC).", "a leg of a r²SCAN trajectory in VASP, 12 runs (76 atoms): 911 to 6,500 s each on 32 vCPUs (AMD EPYC, Intel Xeon).", "single points in VASP (r²SCAN, r²SCAN+rVV10, PBEsol, RPBE), 2 runs (74 to 76 atoms): 362 to 509 s each on 32 vCPUs (Intel Xeon).", "single points of a free atom or molecule in VASP, in several spin states (r²SCAN, r²SCAN+rVV10, PBEsol, RPBE) (2 atoms): 118 s on 16 vCPUs (Intel Xeon).", "r²SCAN single point in VASP, with Bader's charges by critic2 (76 atoms): 287 s on 32 vCPUs (AMD EPYC).", "single points in VASP (r²SCAN, HSE06), 2 runs (74 to 76 atoms): 805 to 1,763 s each on 32 vCPUs (AMD EPYC, Intel Xeon).", "single points of a free atom or molecule in VASP, in several spin states (r²SCAN, HSE06) (2 atoms): 126 s on 16 vCPUs (Intel Xeon)."]}